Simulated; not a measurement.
{"formula": "CoRh2Se2", "space_group": "Ibam", "property": "altermagnetism and spin splitting", "method": {"name": "r²SCAN", "program": "dft", "known_error": "Its classing of a given order agreed with a second analysis for all 137 antiferromagnets in our tests, so it is as sure as the calculated order and structure."}, "notes": ["The remaining notes are on the crystal's structure and ground state.", "r²SCAN can give a metal moments that are too large, or that the real one lacks, and can choose the wrong order.", "r²SCAN puts the magnetic metals Cr, Fe and Co too low in energy beside many of their compounds, so this crystal's energy above the hull may be too high."], "structure": {"cell": {"a": 5.878, "b": 10.387, "c": 4.912}, "sites": [["Co", "4a", 0, 0, 0.25], ["Rh", "8j", 0.1251, 0.3874, 0], ["Se", "8j", 0.2228, 0.1479, 0]], "relaxed_in": "r²SCAN", "starting_structure": "a calculated one from the Alexandria database"}, "values": {"is_altermagnet": false, "largest_spin_moment_within_a_sphere_μB": 1.17}, "ground_state": {"method": "r²SCAN", "program": "dft", "energy_above_hull_meV_per_atom": 153, "magnetic_order": "antiferromagnetic"}, "notes_on_the_results": {"notes": ["In the calculated order, spins are parallel out to 5.88 Å, and opposed in all of the Co–Co pairs at 5.97 Å and in none at 6.37 Å. The real crystal's pattern can be another.", "It isn't an altermagnet, since a translation takes one spin's atoms to the other's, which makes the two spins' bands the same at every k-point. None of the orders that were searched is one."]}}